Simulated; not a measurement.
{"material": "amorphous Al₇₇P₂₃ oxide", "family": "silicate glasses and oxynitrides", "design": {"base": "Al", "second": "P", "second_percent": 23, "third": null, "third_percent": 0, "fourth": null, "fourth_percent": 0, "nitrogen": 0}, "nominal_atomic_percent": {"Al": 28.21, "O": 63.37, "P": 8.42}, "method": "One cell of this glass, which learned potentials quenched from the melt and DFT then relaxed. One cell's values scatter about the glass's. Springs kept the hot anions from pairing. So fast a quench leaves more disorder than a real glass has, and the composition may really crystallise or unmix. VASP then calculated the cells in r²SCAN+rVV10 at one k-point, without spin. A cell counts as relaxed if no force is over 0.15 eV/Å. A learned potential proposes how the ions follow a strain or a field, and directions in which it slides are pinned. That can leave one cell's modulus a fifth too high. The moduli are Voigt's averages, an upper bound. Neighbours are counted within 1.32 times the cation's usual distance to its three nearest anions, and their means are over the cations. The mean bond length averages each kind of bond's median. The formation energy is from the elements' crystals and molecules, whose runs had their own cutoff and k-meshes, with no correction. The electrons' responses are plain r²SCAN's. The spectrum is of independent electrons on a finer mesh, with the empty bands raised by HSE06's shift. Tauc's line is fitted where α is 30,000 to 200,000 per cm, and no gap is given where it ends well below the cells' lowest transitions. The index is at 633 nm, from ε∞ in a finite field, with that spectrum's dispersion.", "check_against_measurements": {"summary": "Against measurements on dense films and bulk glasses of oxides and oxynitrides, this method's mean error, and its root-mean-square error in a change, were: density 1% low and 5% (45 cases); Young's modulus 18% low and 21% (29 cases); index 1% high and 3% (34 cases); dielectric constant κ 3% low and 37% (76 cases); Tauc gap 13% low and 23% (31 cases, and 1 with no value). Over amorphous materials of all sorts, they were 1% high and 2% for 50 bond lengths, and 1% high and 13% for 53 coordination numbers. No formation energy or thermal conductivity was compared.", "properties": {"density": {"bar": "met", "least_change_taken_as_resolved": "12%"}, "Young's modulus": {"bar": "missed, with an error in a change of 21% (23% among films), against a bar of 11% and 64% for predicting no change", "least_change_taken_as_resolved": "26%"}, "refractive index": {"bar": "missed, with an error in a change of 4.1% among films, against a bar of 3.5% and 19% for predicting no change", "least_change_taken_as_resolved": "7%"}, "dielectric constant κ": {"bar": "missed, with an error in a change of 37% (45% among films), against a bar of 15% and 90% for predicting no change", "least_change_taken_as_resolved": "57%"}, "Tauc gap": {"bar": "missed, with an error in a change of 23%, against a bar of 9% and 39% for predicting no change", "least_change_taken_as_resolved": "26%"}, "mean bond length": {"bar": "missed, with an error in a change of 2.7% among films, against a bar of 2% and 22% for predicting no change", "least_change_taken_as_resolved": "4%"}, "mean coordination number": {"bar": "missed, with an error in a change of 13% (15% among films), against a bar of 10% and 69% for predicting no change", "least_change_taken_as_resolved": "17%"}}}, "atoms_in_the_cell": {"Al": 28, "O": 62, "P": 8}, "density_g_per_cm3": 2.96, "youngs_modulus_gpa": 137.356, "mean_coordination": 4.444, "mean_bond_length_angstrom": 1.747, "formation_energy_ev_per_atom": -3.026, "static_dielectric_constant": 6.56, "refractive_index": 1.615, "tauc_gap_ev": 6.135, "bulk_modulus_gpa": 103.378, "shear_modulus_gpa": 53.715, "electronic_dielectric_constant": 2.575, "hse06_gap_between_levels_at_gamma_ev": 5.149, "failures": [], "structure_from_the_learned_potential": {"cubic_cell_side_angstrom": 10.365, "positions_angstrom": {"Al": [[0.458, 4.932, 10.217], [10.19, 5.786, 5.203], [3.968, 7.294, 1.435], [3.476, 0.127, 2.628], [0.64, 6.392, 7.725], [0.742, 2.033, 9.35], [6.881, 2.994, 7.264], [1.881, 4.726, 2.431], [4.173, 2.445, 6.167], [8.472, 0.347, 2.599], [7.812, 9.301, 7.857], [9.114, 5.018, 2.793], [8.258, 3.56, 9.477], [4.837, 5.337, 6.988], [3.724, 5.212, 10.148], [2.609, 8.331, 9.206], [9.456, 7.118, 0.54], [5.809, 7.716, 6.104], [7.838, 6.101, 7.313], [7.279, 2.938, 1.885], [9.315, 3.226, 4.716], [1.787, 7.94, 2.616], [6.637, 1.042, 9.95], [6.667, 5.699, 1.045], [2.568, 7.487, 6.196], [7.029, 8.631, 0.564], [6.869, 5.822, 4.347], [6.017, 8.867, 3.094]], "O": [[2.669, 6.477, 2.531], [9.276, 8.904, 0.243], [4.452, 2.472, 4.462], [6.484, 5.869, 6.199], [0.4, 5.13, 3.528], [4.935, 5.756, 1.052], [2.678, 3.509, 6.353], [2.389, 1.741, 9.828], [7.44, 1.355, 1.165], [5.35, 9.384, 6.556], [8.54, 4.929, 4.743], [4.923, 1.229, 9.685], [1.916, 0.736, 3.203], [8.019, 10.266, 6.37], [7.347, 4.102, 0.509], [4.141, 3.443, 10.335], [7.401, 2.148, 8.789], [4.445, 5.533, 8.607], [1.26, 4.693, 8.081], [5.692, 3.172, 2.454], [3.818, 1.4, 1.472], [0.872, 2.276, 7.609], [2.938, 9.193, 6.008], [4.21, 6.819, 6.185], [7.015, 9.73, 9.466], [5.392, 4.808, 4.253], [9.715, 5.468, 1.185], [9.557, 9.115, 8.194], [2.991, 8.924, 1.886], [7.74, 4.479, 8.053], [1.362, 6.306, 5.877], [9.477, 6.286, 6.88], [6.159, 1.506, 6.297], [6.331, 7.634, 4.377], [1.912, 7.562, 7.846], [10.357, 6.489, 9.451], [7.478, 0.968, 4.087], [8.618, 3.286, 2.942], [7.642, 6.988, 0.233], [7.143, 7.75, 7.467], [1.162, 8.437, 4.192], [9.997, 3.398, 9.791], [10.037, 0.996, 2.05], [8.237, 2.441, 5.968], [3.695, 0.974, 6.916], [3.403, 4.054, 2.945], [9.347, 9.665, 3.836], [5.514, 8.193, 1.474], [3.75, 9.392, 8.429], [1.221, 9.247, 9.802], [7.493, 9.313, 2.145], [0.11, 1.973, 4.309], [7.452, 5.779, 2.636], [2.023, 4.831, 0.563], [9.971, 0.739, 9.613], [1.156, 2.972, 2.215], [0.18, 3.98, 5.945], [5.264, 3.624, 6.921], [4.849, 10.013, 3.55], [9.316, 7.25, 4.444], [3.164, 7.118, 10.265], [10.361, 7.866, 2.214]], "P": [[3.933, 9.845, 6.972], [1.286, 3.591, 6.963], [4.714, 3.642, 3.518], [0.749, 1.689, 2.931], [10.14, 9.595, 9.531], [7.447, 1.078, 5.596], [3.793, 1.986, 0.073], [10.047, 8.362, 3.742]]}}, "structure_relaxed_by_dft": {"cubic_cell_side_angstrom": 10.382, "positions_angstrom": {"Al": [[0.461, 4.932, 10.236], [10.213, 5.799, 5.209], [3.985, 7.305, 1.434], [3.468, 0.125, 2.623], [0.643, 6.396, 7.736], [0.741, 2.034, 9.364], [6.89, 3.004, 7.276], [1.888, 4.731, 2.435], [4.183, 2.451, 6.18], [8.481, 0.349, 2.605], [7.833, 9.322, 7.876], [9.13, 5.027, 2.796], [8.266, 3.572, 9.494], [4.854, 5.35, 7.009], [3.729, 5.22, 10.174], [2.609, 8.338, 9.228], [9.473, 7.12, 0.536], [5.827, 7.733, 6.118], [7.858, 6.116, 7.327], [7.284, 2.947, 1.889], [9.332, 3.239, 4.725], [1.795, 7.945, 2.607], [6.643, 1.046, 9.965], [6.679, 5.711, 1.055], [2.579, 7.493, 6.214], [7.053, 8.649, 0.568], [6.883, 5.831, 4.358], [6.025, 8.882, 3.101]], "O": [[2.681, 6.484, 2.525], [9.285, 8.915, 0.25], [4.459, 2.487, 4.473], [6.497, 5.888, 6.21], [0.401, 5.135, 3.532], [4.946, 5.761, 1.055], [2.675, 3.491, 6.372], [2.393, 1.753, 9.836], [7.44, 1.36, 1.168], [5.345, 9.393, 6.578], [8.561, 4.949, 4.747], [4.927, 1.236, 9.709], [1.903, 0.744, 3.177], [8.027, 10.299, 6.398], [7.358, 4.113, 0.515], [4.138, 3.449, 10.369], [7.404, 2.16, 8.808], [4.438, 5.52, 8.624], [1.255, 4.694, 8.084], [5.697, 3.178, 2.46], [3.808, 1.396, 1.467], [0.86, 2.278, 7.623], [2.932, 9.206, 6.034], [4.226, 6.832, 6.206], [7.03, 9.75, 9.484], [5.411, 4.814, 4.258], [9.726, 5.467, 1.182], [9.574, 9.128, 8.222], [2.998, 8.933, 1.882], [7.75, 4.493, 8.066], [1.368, 6.32, 5.882], [9.499, 6.287, 6.89], [6.171, 1.517, 6.296], [6.347, 7.65, 4.386], [1.923, 7.556, 7.864], [10.379, 6.488, 9.467], [7.501, 0.955, 4.106], [8.618, 3.295, 2.956], [7.657, 7.0, 0.242], [7.168, 7.771, 7.47], [1.172, 8.458, 4.178], [10.007, 3.403, 9.801], [10.036, 1.023, 2.051], [8.252, 2.449, 5.975], [3.718, 0.972, 6.925], [3.41, 4.071, 2.967], [9.378, 9.673, 3.808], [5.534, 8.198, 1.479], [3.735, 9.415, 8.446], [1.214, 9.238, 9.824], [7.496, 9.339, 2.151], [0.115, 1.992, 4.302], [7.466, 5.793, 2.645], [2.027, 4.846, 0.565], [10.002, 0.731, 9.635], [1.158, 2.984, 2.209], [0.189, 3.983, 5.947], [5.277, 3.638, 6.922], [4.842, 10.021, 3.543], [9.35, 7.273, 4.46], [3.183, 7.127, 10.279], [10.38, 7.859, 2.213]], "P": [[3.932, 9.86, 6.991], [1.282, 3.587, 6.973], [4.723, 3.652, 3.525], [0.742, 1.704, 2.923], [10.157, 9.604, 9.559], [7.463, 1.087, 5.611], [3.793, 1.992, 0.073], [10.075, 8.372, 3.738]]}}, "run_times": ["melt and quench on the learned potential PET-MAD-S 1.6 (with VASP's single points, to correct its pressure), 6 runs (98 to 104 atoms): 4,695 to 9,529 s each on 4 vCPUs (AMD EPYC, Intel Xeon).", "r²SCAN+rVV10 relaxation in VASP, 6 runs (98 to 104 atoms): 213 to 396 s each on 16 vCPUs (AMD EPYC, Intel Xeon).", "r²SCAN response to a field in VASP, 4 runs (98 to 104 atoms): 387 to 1,042 s each on 16 vCPUs (AMD EPYC, Intel Xeon).", "r²SCAN+rVV10 force constants in VASP, 4 runs (98 to 104 atoms): 356 to 687 s each on 16 vCPUs (AMD EPYC, Intel Xeon).", "r²SCAN+rVV10 elastic constants in VASP, 6 runs (98 to 104 atoms): 624 to 1,687 s each on 16 vCPUs (AMD EPYC).", "HSE06 levels in VASP, 4 runs (98 to 104 atoms): 80 to 176 s each on 16 vCPUs (AMD EPYC, Intel Xeon).", "r²SCAN optical spectrum in VASP, 4 runs (98 to 104 atoms): 357 to 728 s each on 16 vCPUs (AMD EPYC, Intel Xeon)."]}